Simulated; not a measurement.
{"formula": "LiNdGe2", "space_group": "Pnma", "property": "orbital make-up of the electronic states", "method": {"name": "r²SCAN, with Löwdin's projections of the states", "program": "our DFT code", "known_error": "In our tests on 61 crystals, our DFT code and VASP agreed within 0.05 eV on a centre and 1 point on a share nine times in ten, but another choice of orbitals often changes a share by 10 to 60% of itself, and typically moves a centre by 0.1 eV, or by 0.3 for an early metal's d and 0.7 for a metal's p."}, "notes": ["Our DFT code projects the states on free atoms' orbitals, made orthogonal by Löwdin's method, and our own script averages over energy, so counts and shares are approximate.", "A shell's centre is the mean energy of the middle 80% of its filled states, over all its element's atoms, and its marks are the means around their 10% and 90% points. Its count includes its share of the bonds, so a formally empty shell has one too.", "Energies are from the Fermi level, and states are counted down to −17 eV. A shell may have gaps between its marks, so its centre is a mean and needn't be a level. Weight in a distant band can pull a mark far out, and the centre too.", "Densities of states are of both spins, and are converged to about 5%, except beside narrow peaks and in dips. Those at the Fermi level are averaged over about 0.1 eV, so beside a steep edge they take in its tail.", "The rest of the states lies in shells that aren't named, such as most elements' outer s, or in no orbital, as between the atoms. Most metals' empty p shells aren't projected on, so their neighbours' counts and shares take in part of that weight.", "The d shell of Nd is wide enough to take in part of the neighbours' states, so its weight in the filled states and at the Fermi level can be too high.", "The remaining notes are on the crystal's structure and ground state.", "Nd is calculated as trivalent, with its 4f electrons held in the core, so their moment and levels are left out. Its PAW file is pslibrary's, regenerated with an added f projector that was set by agreement with VASP."], "structure": {"cell": {"a": 7.842, "b": 3.941, "c": 10.694}, "sites": [["Li", "4c", 0.0093, 0.25, 0.1098], ["Nd", "4c", 0.3613, 0.25, 0.8648], ["Ge", "4c", 0.2772, 0.25, 0.5677], ["Ge", "4c", 0.3436, 0.25, 0.1831]], "relaxed_in": "r²SCAN", "starting_structure": "a measured one from the Crystallography Open Database"}, "values": {"filled_shells": {"Nd 5d": {"electrons_per_atom": 2.2, "centre_eV": -2.48, "lower_mark_eV": -7.6, "upper_mark_eV": -0.5}, "Ge 4s": {"electrons_per_atom": 1.4, "centre_eV": -8.86, "lower_mark_eV": -11.1, "upper_mark_eV": -5.1}, "Ge 4p": {"electrons_per_atom": 3.0, "centre_eV": -2.92, "lower_mark_eV": -6.6, "upper_mark_eV": -1.2}}, "states_at_the_fermi_level_per_eV_per_atom": 0.28, "mean_states_per_eV_per_atom_in_ranges_from_the_fermi_level": {"−1.5 to 0 eV": 0.29, "−0.3 to 0 eV": 0.27, "0 to 0.3 eV": 0.26, "0 to 1.5 eV": 0.36}, "shares_at_the_fermi_level_percent": {"Nd 5d": 56, "Ge 4p": 34, "Ge 4s": 3, "the rest": 6}, "states_at_the_fermi_level_per_eV_per_atom_of_its_element": {"Nd 5d": 0.63, "Ge 4s": 0.019, "Ge 4p": 0.19}}, "ground_state": {"method": "r²SCAN", "program": "our DFT code", "energy_above_hull_meV_per_atom": 0, "magnetic_order_without_4f_moments": "none"}, "notes_on_the_results": {"notes": ["Within 1.5 eV of the Fermi level the density of states, per eV and atom and averaged over about 0.1 eV, is highest (0.53) at +1.30 eV. Within 1.5 eV of the Fermi level it is lowest (0.13) at −0.50 eV."]}, "run_times": {"this_property": ["Our DFT code, r²SCAN single point with density of states (16 atoms, 180 k-points, 918-point k-mesh for the density of states): 41 s on 16 vCPUs (AMD EPYC)."]}}